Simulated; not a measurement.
{"subject": "Segregation of Pd in place of Al to the (211) twin boundary of CuAl2 (θ phase)", "series": ["Guests in place of Al at the (211) twin boundary of CuAl2 (θ phase), in which the guest changes", "Pd in place of Al at the grain boundaries of CuAl2 (θ phase), in which the boundary changes"], "method": "Plane-wave PAW r²SCAN, at a cutoff of 450 eV, with no spin–orbit coupling, zero-point energy or entropy. The periodic cell has 144 sites and one guest for every 0.74 nm² of the boundary, 8.4 Å from its images. Its size is fixed, and its second boundary, whose atoms are held, is 14.1 Å away. The learned potential PET-MAD proposed forms at the boundary from 71 starts. r²SCAN relaxed 6 of those forms, mostly the likeliest to be lowest. The perfect crystal, in a cell of 96 sites, was searched likewise. Throughout, the perfect crystal included, the guest replaces one Al atom. It may prefer another sort of site, which isn't compared here. A guest beside a vacancy wasn't tried, and a large one may lie lower there. Relaxations ran to 0.015 eV/Å, looser than the program's default, on 5 k-points with a Gaussian smearing of 0.25 eV. Each energy is a single point on 27 k-points, at a smearing of 0.15 eV, with a search for lower electronic states, extrapolated to no smearing. In those the program solves a few k-points and interpolates to the rest, which isn't its default, and the search's trials take a coarser mesh. The other cells' meshes are about as dense. The other methods are such single points on r²SCAN's lowest structures, scaled to their own volume of CuAl2: PBEsol (360 eV, lengths × 1.0011) and RPBE (360 eV, lengths × 1.0199). Neighbours are an element's atoms up to 1.25 times as far as its nearest. A Bader charge is left out where the program warned that the basins are ill-defined. A segregation energy is a form's energy less that of the guest's lowest form in the perfect crystal, so a negative one means that the boundary binds it. Whether the guest would dissolve or precipitate isn't tested.", "known_errors": "In our tests on 6 cases in conducting compounds, twice the area moved the lowest segregation energy by 0.03 eV on average (3% of the mean size, and at most 0.05 eV), and the change in the work of separation by 0.02 eV on average (2% of the mean size, and at most 0.03 eV). Harder searches on other potentials found a form over 0.05 eV lower, in the bulk or at the boundary, in 1 of 20 random cases, and on the faces in 1 of 20. The wider cells were of NiAl, RuAl and TiN, the searches were in those, ZrN and TaN, and neither had a silicide or an antisite.", "lab_check": "Too few measurements could be compared to pass or fail our segregation energies in conducting compounds. Against the only one, a loosely measured free energy in NiAl, r²SCAN bound the guest too strongly, by 438% of the measured size.", "clean_boundary": {"method": "r²SCAN", "crystal": "θ phase", "disorientation_deg": 68.16, "energy_J_m2": 0.283, "excess_volume_A": -0.0, "work_of_separation_J_m2": 2.2, "roomiest_hole_radius_A": 2.11, "roomiest_hole_radius_in_the_bulk_A": 1.85, "repeat_in_coincidence_cells": 1, "found_by": "A search of 873 trials on interatomic potentials, ranked by the learned PET-MAD, varied the grains' slide, the boundary's number of atoms and its repeat, at the crystal's composition. r²SCAN relaxed the lowest candidates, and this is the lowest of those that ended soundly, or the simplest that ties with it."}, "in_the_perfect_crystal": [{"form": "in place of Al", "r²SCAN": {"site_without_the_guest": {"neighbours": "4 Cu at a mean 2.56 Å and 11 Al at a mean 3.04 Å", "Voronoi_volume_A3": 15.6}, "guest_to_neighbours_A": {"Al": [2.52, 2.78, 2.78, 2.96, 2.96, 2.96, 2.97, 3.12, 3.13], "Cu": [2.68, 2.68, 2.69, 2.69]}, "guest_Voronoi_volume_A3": 15.4, "largest_move_of_the_host_A": 0.17, "guest_Bader_charge_e": -1.15}}], "at_the_boundary": [{"form": "in place of Al, 0.6 Å from the plane", "such_places_per_nm2": 2.71, "r²SCAN": {"site_without_the_guest": {"neighbours": "5 Cu at a mean 2.59 Å and 9 Al at a mean 3.00 Å", "Voronoi_volume_A3": 15.3}, "guest_off_that_site_A": 0.85, "guest_to_neighbours_A": {"Al": [2.53, 2.57, 2.58, 2.66, 2.69, 2.97], "Cu": [2.72, 2.8, 2.82, 2.89, 3.02, 3.09, 3.21]}, "guest_Voronoi_volume_A3": 15.4, "largest_move_of_the_host_A": 0.28, "guest_Bader_charge_e": -1.72, "segregation_energy_eV": -0.69}}, {"form": "in place of Al, 0.7 Å from the plane", "such_places_per_nm2": 2.71, "r²SCAN": {"site_without_the_guest": {"neighbours": "4 Cu at a mean 2.59 Å and 9 Al at a mean 2.95 Å", "Voronoi_volume_A3": 15.4}, "guest_off_that_site_A": 0.4, "guest_to_neighbours_A": {"Al": [2.51, 2.56, 2.6, 2.7, 2.81, 2.84, 3.1], "Cu": [2.62, 2.78, 2.94, 2.96]}, "guest_Voronoi_volume_A3": 15.1, "largest_move_of_the_host_A": 0.27, "guest_Bader_charge_e": -1.86, "segregation_energy_eV": -0.68}}, {"form": "in place of Al, 1.0 Å from the plane (the tightest site)", "such_places_per_nm2": 2.71, "r²SCAN": {"site_without_the_guest": {"neighbours": "3 Cu at a mean 2.49 Å and 10 Al at a mean 2.94 Å", "Voronoi_volume_A3": 15.2}, "guest_to_neighbours_A": {"Al": [2.55, 2.61, 2.62, 2.68, 2.82, 2.84, 3.02, 3.03], "Cu": [2.59, 2.62, 2.65]}, "guest_Voronoi_volume_A3": 14.7, "largest_move_of_the_host_A": 0.2, "guest_Bader_charge_e": -1.82, "segregation_energy_eV": -0.59}}, {"form": "in place of Al, 0.9 Å from the plane", "such_places_per_nm2": 2.71, "r²SCAN": {"site_without_the_guest": {"neighbours": "4 Cu at a mean 2.52 Å and 10 Al at a mean 3.02 Å", "Voronoi_volume_A3": 15.5}, "guest_off_that_site_A": 0.84, "guest_to_neighbours_A": {"Al": [2.41, 2.57, 2.62, 2.71, 2.73, 2.83, 2.94], "Cu": [2.64, 2.76, 2.81, 3.07]}, "guest_Voronoi_volume_A3": 15.2, "largest_move_of_the_host_A": 0.41, "guest_Bader_charge_e": -1.99, "segregation_energy_eV": -0.48}}, {"form": "in place of Al, 1.5 Å from the plane", "such_places_per_nm2": 2.71, "r²SCAN": {"site_without_the_guest": {"neighbours": "4 Cu at a mean 2.63 Å and 10 Al at a mean 2.96 Å", "Voronoi_volume_A3": 15.4}, "guest_off_that_site_A": 0.34, "guest_to_neighbours_A": {"Al": [2.54, 2.6, 2.64, 2.72, 2.73, 3.05, 3.09, 3.1, 3.12], "Cu": [2.66, 2.68, 2.83, 2.83]}, "guest_Voronoi_volume_A3": 14.9, "largest_move_of_the_host_A": 0.28, "guest_Bader_charge_e": -1.66, "segregation_energy_eV": -0.44}}, {"form": "in place of Al, 1.4 Å from the plane (the roomiest site)", "such_places_per_nm2": 2.71, "r²SCAN": {"site_without_the_guest": {"neighbours": "3 Cu at a mean 2.57 Å and 10 Al at a mean 3.00 Å", "Voronoi_volume_A3": 16.5}, "guest_to_neighbours_A": {"Al": [2.57, 2.71, 2.73, 2.77, 2.78, 2.86, 2.89, 3.05], "Cu": [2.7, 2.76, 2.79]}, "guest_Voronoi_volume_A3": 15.9, "largest_move_of_the_host_A": 0.2, "guest_Bader_charge_e": -1.52, "segregation_energy_eV": -0.39}}], "lowest_form": {"segregation_energy_eV": {"r²SCAN": -0.69, "PBEsol": -0.59, "RPBE": -0.63}, "agreement": "The methods agree on the sign. In r²SCAN, PBEsol and RPBE the boundary binds the guest. They span 0.10 eV, or 14% of the largest."}, "cohesion": {"method": "The cell is parted at the weakest cut that was found for the clean boundary (others may be as weak) by 13 Å of vacuum, with a dipole correction, and relaxed. The change in the work of separation is the guest's energy on the faces less that in its lowest form at the boundary (Rice and Wang's measure), so a positive one strengthens it and a negative one embrittles it. This is ideal brittle parting, with no plasticity, and it matters only as far as the guest gathers there. r²SCAN relaxed 4 of the potential's forms on the faces.", "lab_check": "Too few measurements could be compared to pass or fail our changes to cohesion in conducting compounds. r²SCAN had the right sign for 0 of 2 guests that mechanical tests find to strengthen NiAl's boundaries, or for 2 of 2 with the guest left where the cut finds it. No other compound was checked.", "with_the_guest_in_its_lowest_form_on_or_just_under_either_face": {"form": "in place of Al, 1.0 Å beneath the outermost plane of a face that ends in Al and Cu, though open to the vacuum", "r²SCAN": {"site_without_the_guest": {"neighbours": "2 Cu at a mean 2.51 Å and 6 Al at a mean 2.84 Å"}, "guest_off_that_site_A": 0.85, "guest_to_neighbours_A": {"Al": [2.44, 2.5, 2.53, 2.7, 2.79, 2.79], "Cu": [2.66, 2.8, 2.91, 3.16]}, "largest_move_of_the_host_A": 0.55, "change_in_work_function_eV": 0.09, "segregation_energy_eV": -0.72}, "change_in_work_of_separation_eV_per_guest": {"r²SCAN": -0.02, "PBEsol": -0.01, "RPBE": -0.09}, "at_this_coverage": {"r²SCAN": {"J_m2": 0.0, "percent_of_the_clean_work": -0.2}}, "agreement": "In RPBE it lowers the work of separation of the boundary. In r²SCAN and PBEsol the value is within 0.05 eV of zero. They span 0.08 eV, or 89% of the largest."}, "with_the_guest_left_where_that_cut_finds_it": {"form": "in place of Al, 0.4 Å beneath the outermost plane of a face that ends in Al and Cu, though open to the vacuum", "r²SCAN": {"site_without_the_guest": {"neighbours": "4 Cu at a mean 2.49 Å and 7 Al at a mean 3.07 Å"}, "guest_off_that_site_A": 0.65, "guest_to_neighbours_A": {"Al": [2.52, 2.58, 2.58], "Cu": [2.55, 2.66, 2.76, 2.79]}, "largest_move_of_the_host_A": 0.22, "guest_Bader_charge_e": -1.25, "change_in_work_function_eV": 0.11, "segregation_energy_eV": -0.04}, "change_in_work_of_separation_eV_per_guest": {"r²SCAN": 0.66, "PBEsol": 0.58, "RPBE": 0.48}, "at_this_coverage": {"r²SCAN": {"J_m2": 0.14, "percent_of_the_clean_work": 6.5}}, "agreement": "The methods agree on the sign. In r²SCAN, PBEsol and RPBE it raises the work of this parting, which isn't the easiest. They span 0.18 eV, or 27% of the largest."}}, "structure": {"about": "The lowest form at the boundary, relaxed in r²SCAN, in Å, from the guest outwards. The boundary is normal to z.", "cell": [[6.84, -4.802, 0.0], [1.689, 9.603, 0.0], [0.0, 0.0, 28.107]], "atoms": "Pd 0.00 0.00 0.00; Al 0.78 -1.10 2.14; Al 2.37 -0.43 -0.88; Al -1.58 0.55 1.96; Al 0.71 -2.56 -0.13; Al 1.55 2.19 -0.16; Cu 0.84 1.21 -2.28; Cu -1.49 -1.98 1.30; Cu -1.56 -2.07 -1.13; Cu 0.93 1.39 2.36; Al -0.01 -1.08 -2.77; Cu -0.70 2.69 -1.17; Cu -3.04 -0.49 0.12; Cu -0.60 2.88 1.27; Al -2.94 1.94 -0.45; Al 3.31 0.96 1.66; Al -1.51 1.54 -3.21; Al -3.05 -0.56 -2.42; Cu 2.35 -0.28 -3.39; Cu 0.04 -3.44 2.44; Cu -0.03 -3.63 -2.20; Cu 2.39 -0.12 3.67; Al 2.33 -2.75 -2.75; Al -1.44 -1.90 3.86; Al 1.74 3.76 1.93; Al 0.06 0.25 4.60; Al 3.21 2.04 -2.71; Al -3.75 -1.66 2.31; Al 0.84 3.67 -2.91; Al 2.39 -3.84 1.60; Al -0.60 2.87 3.83; Cu -2.20 4.31 0.13; Al -2.94 3.12 2.29; Al 0.19 4.98 -0.45; Al 0.84 1.24 -4.79; Al -2.36 -3.24 -3.18; Al -2.94 0.75 4.23; Al 1.59 -2.49 4.35; Al -1.50 -0.88 -5.05; Al -2.15 4.23 -2.46; Al 2.39 2.35 4.30; Al 1.44 -5.23 -0.77; Al -0.69 5.31 2.11; Al 1.48 -1.44 -5.50; Al -0.01 -3.55 -4.76; Cu -1.51 1.58 -5.74; Cu -3.87 -1.74 -4.56; Cu 1.48 -5.09 -3.35; Cu -3.01 3.06 -4.58; Cu 1.55 -4.93 3.65; Cu -3.78 -1.58 4.85; Cu -1.41 1.76 5.99; Al -0.68 3.91 -5.12; Al 3.83 0.74 -5.19; Cu -2.92 3.21 4.85; Al -0.78 -4.59 4.61; Al 2.42 -0.04 6.21; Al 2.32 3.38 -5.50; Al 0.08 -2.19 6.53; Cu -0.02 0.10 -6.90; Cu -2.35 -3.20 -5.71; Al -2.28 -0.56 6.65; Al -2.11 6.75 -0.41; Cu -2.26 -3.04 5.99; Al 0.92 2.62 6.53; Cu 0.08 0.29 7.16; Al 2.99 -4.07 -5.16; Al -2.14 5.55 4.29; Al 2.33 0.97 -7.41; Al -0.87 -2.21 -7.53; Al -0.01 2.59 -7.53; Al -1.43 4.22 6.66; Al 1.57 -4.84 6.22; Al 3.08 -2.73 6.96; Al -2.36 0.44 -7.85; Al 3.91 2.08 6.96; Al -3.86 -1.68 -7.11; Cu 1.48 -1.37 -8.06; Al -3.01 3.12 -7.12; Cu -0.86 -4.68 -6.90; Al 1.50 -3.83 -7.39; Cu -0.77 -4.51 7.16; Cu 1.58 -1.17 8.33; Al -1.41 1.85 8.55; Cu 2.32 3.44 -8.06; Al 1.59 1.30 8.95; Al -2.26 -2.95 8.55; Al -0.77 -0.82 9.30; Cu 2.42 3.63 8.33; Al -0.02 0.12 -9.45; Al -1.52 5.25 -7.84; Al 0.75 -3.50 8.95; Al -3.76 -0.31 8.90; Cu 2.98 -2.83 -9.23; Al 0.07 3.98 9.30; Cu 3.83 1.97 -9.22; Al -2.35 -1.98 -9.76; Al 3.03 -0.36 -9.78; Al -1.51 2.82 -9.75; Cu 3.09 -2.64 9.50; Al -2.91 4.49 8.90; Cu 3.93 2.16 9.50; Al 0.64 -2.54 -10.20; Al 1.48 2.27 -10.19; Al -0.87 -4.68 -9.45; Cu -2.33 0.50 -10.40; Cu -2.26 0.73 10.71; Al 1.59 -1.10 10.86; Al 0.08 1.61 11.15; Al 2.18 -5.16 -9.78; Al -0.77 -3.19 11.14; Cu -0.87 -1.05 -11.64; Cu -1.49 5.31 -10.40; Al -3.14 -1.60 11.36; Cu -0.75 -0.71 11.85; Al -2.29 3.20 11.35; Al 1.56 -0.16 -11.97; Al 3.09 1.00 11.63; Cu -1.42 5.53 10.71; Cu -0.03 3.75 -11.64; Al -0.83 1.39 -12.14; Al 0.75 -5.90 10.86; Al 2.98 -2.72 -11.76; Al 2.25 -3.80 11.63; Cu 0.09 4.09 11.85; Al 3.83 2.09 -11.76; Al -1.68 -3.41 -12.14; Al -3.20 -0.55 -12.44; Al 0.72 -4.96 -11.97; Cu 0.64 -2.52 -12.75; Cu 1.49 2.29 -12.75; Cu 0.77 -2.25 12.91; Cu 1.61 2.55 12.91; Al -2.36 4.26 -12.44; Al -2.23 0.88 13.29; Al 0.74 0.29 13.57; Al 3.00 -1.51 13.63; Al -1.48 -1.77 13.93; Al -0.64 3.03 13.93; Cu 3.11 0.92 -13.92; Al -0.11 -4.51 13.57; Al -1.39 5.68 13.29; Cu 2.27 -3.89 -13.92; Al 2.16 -6.31 13.63"}, "run_times": ["relaxations with the learned potential PET-MAD, which propose the guest's sites, 3 runs (96 to 144 atoms): 66 to 223 s each on 16 vCPUs (AMD EPYC, Intel Xeon).", "r²SCAN relaxation, 17 runs (96 to 144 atoms): 84 to 409 s each on 8 vCPUs (AMD EPYC, AMD EPYC 9755, Intel Xeon 6975P-C).", "r²SCAN single point, with a search for lower electronic states, in the DFT code, 2 runs (96 atoms): 274 to 375 s each on 8 vCPUs (AMD EPYC).", "PBEsol stresses of the perfect crystal, for its lattice, in the DFT code (6 atoms): 51 s on 16 vCPUs (AMD EPYC).", "PBEsol single point, with a search for lower electronic states, in the DFT code, 2 runs (96 atoms): 158 to 438 s each on 8 vCPUs (AMD EPYC, Intel Xeon).", "RPBE stresses of the perfect crystal, for its lattice, in the DFT code (6 atoms): 49 s on 16 vCPUs (AMD EPYC).", "RPBE single point, with a search for lower electronic states, in the DFT code, 2 runs (96 atoms): 138 to 316 s each on 8 vCPUs (AMD EPYC, Intel Xeon).", "r²SCAN single point, with a search for lower electronic states, in the DFT code, 9 runs (144 atoms): 33 to 54 s each on one H100.", "PBEsol single point, with a search for lower electronic states, in the DFT code, 4 runs (144 atoms): 18 to 26 s each on one H100.", "PBEsol single point, with a search for lower electronic states, in the DFT code (144 atoms): 15 s on one H200.", "RPBE single point, with a search for lower electronic states, in the DFT code, 4 runs (144 atoms): 20 to 30 s each on one H100.", "RPBE single point, with a search for lower electronic states, in the DFT code (144 atoms): 18 s on one H200.", "r²SCAN single point, with a search for lower electronic states, in the DFT code (144 atoms): 44 s on one H200."]}